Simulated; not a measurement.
{"fragment": "SiFCH3", "formula": "SiCH3F", "face": "MnP-type RhSi(011)", "about": "Part of a network of reactions for the thermal atomic layer deposition of RhSi on itself. The slab was cut from the crystal at rev-vdW-DF2's lattice (a = 5.570, b = 3.107, c = 6.393 Å), and is 7.0 Å thick, with its lowest 50% of atoms held and Si outermost. In rev-vdW-DF2 it had the lowest surface energy of 38 endings of 9 low-index faces that aren't polar, each in its smallest cell, at chemical potentials midway between those of the film's equilibria with its two neighbouring solids. In rev-vdW-DF2's tests of this slab with Cl, CO and an adatom, a finer k-mesh than the energies' moved an energy of adsorption by up to 0.02 eV (1.2%), and more held layers by 0.05 eV (3.8%), where the percentages are of those energies' mean size. The film is taken to be this form of the crystal, though it may grow in another, or be amorphous.", "method": "Plane-wave PAW DFT. rev-vdW-DF2 made the structures and vibrations, from starts that learned potentials proposed, and r²SCAN+rVV10, optB88-vdW and RPBE are single points on those structures. optB88-vdW is close kin to rev-vdW-DF2, so their agreement shows little, and RPBE has no dispersion, so it binds large fragments too weakly. A star marks what is adsorbed. Each fragment is alone in its cell on a clean face, where a film that grows is crowded and rough. Energies are electronic, with no zero-point energy unless they say so. The slab is Rh48Si48, with its lowest 48 atoms held, in a cell of 1.58 nm² by 25 Å, with a dipole correction. Its k-mesh is 2×2 shifted for structures and 2×2 shifted for energies, which are extrapolated from a Gaussian smearing of 0.2 eV. Each energy had a search for lower electronic states. rev-vdW-DF2's also tested for a magnet, and the other methods have spin only where it found one. Free molecules and solids were relaxed in rev-vdW-DF2 too, in cells and meshes of their own, and each method has one cutoff for them and the slab. Atoms count as bonded within 1.22 times the sum of their covalent radii plus 0.1 Å, and hollows of different stacking aren't told apart. Wavenumbers are with the slab held still, so by the reduced mass the stretch of a bond to one of its atoms is too low, by up to about half where that atom is much the lighter.", "search": "The learned potential PET-MAD relaxed 112 starts, which were made by docking it at random sites. It then tried 64 changes to the lowest. Another learned potential relaxed 144 more starts. DFT relaxed 3 of the proposed structures.", "known_errors": ["Against 9 binding energies of H, O and small molecules on Ru, Rh and Ir, derived from measurements, the mean absolute error was 0.33 eV (29% of the mean size) in rev-vdW-DF2, 0.49 (43%) in r²SCAN+rVV10, 0.33 (29%) in optB88-vdW and 0.29 (25%) in RPBE. In rev-vdW-DF2, all of them were too strong. RPBE's error is mostly that of NH₃ and two alkanes, which it binds too weakly or not at all. In rev-vdW-DF2, 7 differences between them of over 0.2 eV (0.61 on average) were 25% off, and 100% had the right sign. So rev-vdW-DF2 missed our pass mark (0.2 eV and 25%, with differences under 50% off and 85% right in sign). Trends between faces are barely tested. No measured case had a halogen, a precursor or a large ligand, or was on Mo or a compound.", "A random 75 early fragments were searched again, about three times as hard and from another seed. In rev-vdW-DF2 that found a state over 0.1 eV lower (3% of a mean formation energy) in 6 of them, by at most 0.8 eV. The larger ones among them had had about 50 to 65 starts on PET-MAD, where later ones have 112."], "first_starts_that_became_something_else_on_PET-MAD": {"SiCH3* + F*": 5}, "formation_energy_eV": {"reaction": "CH4(g) + SiH4(g) + HF(g) → SiFCH3* + 3 H2(g)", "rev-vdW-DF2": -2.15, "r²SCAN+rVV10": -2.27, "optB88-vdW": -2.15, "RPBE": -1.29, "range": "0.98 eV, 50% of their mean size (0.12 eV without RPBE)", "signs": "agree"}, "in_rev-vdW-DF2": {"bonded": "Si to 2 Rh", "bonds_to_the_slab_Å": {"Si5–Rh(s)": [2.34, 2.37]}, "own_bonds_Å": {"C1–H2": 1.1, "C1–H3": 1.1, "C1–H4": 1.1, "C1–Si5": 1.87, "Si5–F6": 1.63}, "bader_charge_e": 0.51, "bader_charges_e": {"C1": -0.73, "H2": 0.03, "H3": 0.03, "H4": 0.03, "Si5": 2.03, "F6": -0.87}, "work_function_eV": {"clean": 4.84, "with_it": 4.73}, "d_band_centre_of_the_bonded_atoms_when_clean_eV": -2.06, "largest_move_of_a_slab_atom_Å": 0.2, "wavenumbers_cm-1": "53 94 110 173 181 196 249 326 688 718 753 812 1218 1388 1389 2928 3007 3016", "poses_and_their_eV_above_it_on_the_structures_mesh": [["Si to 2 Rh", 0.0], ["Si to 1 Rh and 1 Si", 0.49]], "structure_Å": "C1 0.00 0.00 2.61; H2 -0.80 0.28 3.31; H3 0.38 0.90 2.10; H4 0.82 -0.46 3.18; Si5 -0.65 -1.25 1.37; F6 -1.14 -2.47 2.33; Rh(s) 0.49 -1.80 -0.60; Rh(s) -2.11 -0.80 -0.43"}, "run_times": ["a search for a fragment's poses with the learned potential PET-MAD (102 atoms): 372 s on 16 vCPUs (AMD EPYC).", "relaxations with a learned potential, and not DFT (102 atoms): 22 s on one shared H100.", "rev-vdW-DF2 relaxation of a slab, 4 runs (96 to 102 atoms): 34 to 465 s each on 16 vCPUs (AMD EPYC, Intel Xeon).", "rev-vdW-DF2 single point on a slab, with a search for lower electronic states, 3 runs (96 to 102 atoms): 30 to 294 s each on 16 vCPUs (AMD EPYC).", "r²SCAN+rVV10 single point on a slab, with a search for lower electronic states, 2 runs (96 to 102 atoms): 138 to 176 s each on 16 vCPUs (AMD EPYC).", "optB88-vdW single point on a slab, with a search for lower electronic states, 2 runs (96 to 102 atoms): 26 to 45 s each on 16 vCPUs (AMD EPYC).", "RPBE single point on a slab, with a search for lower electronic states, 2 runs (96 to 102 atoms): 19 to 48 s each on 16 vCPUs (AMD EPYC, Intel Xeon).", "rev-vdW-DF2 force constants of an adsorbate by finite differences in the DFT code (102 atoms): 1,081 s on 16 vCPUs (AMD EPYC)."]}